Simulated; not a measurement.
{"formula": "Zn2In2O5", "space_group": "R3m", "property": "large polarons", "method": {"name": "r²SCAN, by Fröhlich's model and Feynman's solution of it, from the band masses, the Born charges and the vibrations at Γ", "program": "dft", "known_error": "In our tests on six simple semiconductors and halides, the electrons' coupling lay within 20% of the value that follows from measurements in five (listed by Devreese, arXiv:cond-mat/0004497) and was half of it in CuCl (whose measured phonon we took from memory), and holes, edges of d or f bands and compounds of Pb, Bi or Po weren't tested."}, "notes": ["Spin–orbit coupling is left out. Where an edge is made of the levels of In, other than s levels, it can change that carrier's mass severalfold, and the other values change with the mass.", "Masses are in electron masses, at the polar phonons' energy from each band edge, and α is the Fröhlich coupling. The model leaves out short-range forces, which can trap a carrier whatever its α.", "Here k is in the reciprocal vectors of the cell that is given.", "The remaining notes are on the crystal's structure and ground state.", "The gap of an oxide of Zn, Cd, In or tetravalent Sn in r²SCAN is often half the real one."], "caution": "Some of these results are doubtful; see the notes after them.", "values": {"electron_frohlich_coupling": 1.09, "electron_polaron_binding_meV": 60, "electron_polaron_mass_m_e": 0.24, "hole_frohlich_coupling": 4.43, "hole_polaron_binding_meV": 250, "hole_polaron_mass_m_e": 11, "mean_longitudinal_polar_phonon_meV": 54}, "structure": {"cell": {"a": 3.433, "c": 34.108}, "sites": [["Zn", "3a", 0, 0, 0], ["Zn", "3a", 0, 0, 0.1592], ["In", "3a", 0, 0, 0.4132], ["In", "3a", 0, 0, 0.5793], ["O", "3a", 0, 0, 0.0805], ["O", "3a", 0, 0, 0.2165], ["O", "3a", 0, 0, 0.3495], ["O", "3a", 0, 0, 0.4772], ["O", "3a", 0, 0, 0.9429]], "relaxed_in": "r²SCAN", "starting_structure": "a calculated one from the Alexandria database"}, "ground_state": {"method": "r²SCAN", "program": "dft", "energy_above_hull_meV_per_atom": 94, "magnetic_order": "none"}, "notes_on_the_results": {"notes": ["ε∞ is 4.44 and ε₀ is 14.0, and 1/ε∞ − 1/ε₀, as a mean over directions, is 0.152. The longitudinal polar modes that screen most lie between 29 and 89 meV. One mean stands for them only roughly.", "Electrons, at Γ: the conductivity mass is 0.20, and α uses ⟨√m⟩² = 0.20. Summed over the polar modes, α is 1.09, and with a mean phonon of 54 meV the length √(ħ/2mω) is 19.0 Å. The polaron is bound by 59.8 meV, and its mass is 0.24.", "Holes, at Γ: the conductivity mass is 3.1, and α uses ⟨√m⟩² = 3.0, over 2 bands. Summed over the polar modes, α is 4.43, and with a mean phonon of 53 meV the length √(ħ/2mω) is 4.9 Å. The polaron is bound by 250 meV, and its mass is 11. With the band's anisotropy, the coupling adds to the polaron's mass, to first order, as α = 5.23 would in a round band. The bands' mixing, which is left out, would make the polaron heavier. By direction and band, the masses run from about 1.2 to 20 or more, so one mass stands for them only roughly. So heavy a carrier, with so short a length, may really be a small polaron, which this model doesn't describe. The band is no ellipsoid, and by a rough estimate its warping could change the polaron's mass by a tenth to a fifth. Another valley at a point near k = (0.13, 0.13, 1.5), 0.09 eV further from the gap, is left out.", "Each band within 0.12 eV of an edge is calculated out to 0.4 Å⁻¹ from it, and interpolated smoothly between the calculated directions. The conductivity mass is from the carriers' mean squared speed in those bands, by Boltzmann's weights. Their kT is set to two fifths of the phonons' energy, so that a parabolic band's current would be carried at that energy.", "For the coupling and the range of masses, a band is taken as a parabola in each direction, which understates α and the polaron's mass where it flattens further out. Where it doesn't reach the phonons' energy, the parabola is fitted where it comes nearest to that, and is rough. In the coupling, a split-off band counts by its Boltzmann factor at 300 K, or is left out if it's over 0.04 eV away and flat in some direction. A polaron's mass is the conductivity mass times the factor that Feynman's whole solution gives for the ellipsoid that best fits its band.", "With so narrow a calculated gap, ε∞ and a light band's mass can be far off, and the polarons' values with them."]}, "run_times": {"this_property": ["r²SCAN DFPT Γ-point phonons, permittivity and Born charges with their ground state (9 atoms, 200 k-points, further k-points of its own for the field's response): 5.8 min on 4 vCPUs (Intel Xeon Platinum 8259CL).", "r²SCAN single point with band energies, 5 runs (9 atoms, 100 k-points): from 8 s to 27 s (both of those: bands at 15 k-points) on 4 vCPUs, summing to 65 s.", "Together these used 28 vCPU-minutes."]}}